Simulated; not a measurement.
{"formula": "NaCoZrSe3", "space_group": "P2_1/m", "property": "electric field gradients and quadrupole couplings", "method": {"name": "r²SCAN", "program": "dft", "known_error": "In our tests on 74 crystals, none a known magnet or with a U, 83 quadrupole couplings lay typically 10% from the measured ones, but small ones can be far off, and in four salts with nearly degenerate d orbitals Fe's Mössbauer splittings were mostly 1.6 to 3 times too large."}, "notes": ["The gradients are for atoms at rest. Vzz is the tensor's principal value of largest size. A coupling is the size of eQVzz/h, for the isotope's tabulated quadrupole moment Q (Stone, IAEA, INDC(NDS)-0833, 2021). A site's number counts its element's sites in the structure's order.", "The gradients are those of the magnetic state, whose order, uneven filling of the orbitals or slight distortion can give a site a gradient or an asymmetry that the structure's symmetry forbids. Where it makes a site's atoms differ, the largest is given. An NQR line leaves out the hyperfine field of that order, which would split it.", "The remaining notes are on the crystal's structure and ground state.", "r²SCAN's large moments can open a gap in a chalcogenide or pnictide of Fe, Co or Ni that is really a metal, as FeSe is, though a real gap may also be over twice as wide.", "r²SCAN can choose the wrong magnetic order, or give one to a crystal that really has none.", "r²SCAN puts the magnetic metals Cr, Fe and Co too low in energy beside many of their compounds, so this crystal's energy above the hull may be too high."], "caution": "Some of these results are doubtful; see the notes after them.", "structure": {"cell": {"a": 7.98, "b": 3.797, "c": 9.428, "beta": 108.05}, "sites": [["Na", "2e", 0.2323, 0.25, 0.2624], ["Co", "2e", 0.0805, 0.25, 0.5993], ["Zr", "2e", 0.6929, 0.25, 0.1731], ["Se", "2e", 0.0822, 0.25, 0.8546], ["Se", "2e", 0.5625, 0.25, 0.8586], ["Se", "2e", 0.7583, 0.25, 0.4657]], "relaxed_in": "r²SCAN", "starting_structure": "a calculated one from the Alexandria database"}, "values": {"sites": {"Na": {"Vzz_1e21_V_per_m2": 0.55, "asymmetry": 0.04, "Vzz_axis": "at 83° to its shortest bond (to Se)", "isotope": "23Na", "quadrupole_coupling_size_MHz": 1.38, "highest_NQR_line_MHz": 0.688}, "Co": {"Vzz_1e21_V_per_m2": 2.42, "asymmetry": 0.06, "isotope": "59Co", "quadrupole_coupling_size_MHz": 24.6, "highest_NQR_line_MHz": 5.26}, "Zr": {"Vzz_1e21_V_per_m2": -1.44, "asymmetry": 0.92, "isotope": "91Zr", "quadrupole_coupling_size_MHz": 6.11, "highest_NQR_line_MHz": 1.64}, "Se1": {"Vzz_1e21_V_per_m2": 10.6, "asymmetry": 0.15}, "Se2": {"Vzz_1e21_V_per_m2": -1.61, "asymmetry": 0.11}, "Se3": {"Vzz_1e21_V_per_m2": -8.53, "asymmetry": 0.01}}}, "ground_state": {"method": "r²SCAN", "program": "dft", "energy_above_hull_meV_per_atom": 16, "magnetic_order": "antiferromagnetic"}, "notes_on_the_results": {"notes": ["Where the asymmetry is near 1, Vzz's sign and axis say little.", "The remaining notes are on the crystal's structure and ground state.", "Against the structure on which the magnetic orders were first compared, the lowest one's relaxation strains the crystal by up to 1.5% and shifts atoms by up to 0.11 Å."]}, "run_times": {"this_property": ["r²SCAN single point with electric field gradients (12 atoms, 144 k-points, spin-polarised): 72 s on 16 vCPUs (Intel Xeon)."]}}